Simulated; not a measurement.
{"formula": "Zn5Ga3", "space_group": "I-4m2", "property": "Bader charges", "method": {"name": "r²SCAN, with Bader's analysis of the density", "program": "our DFT code", "known_error": "In our tests on over 100 crystals, our DFT code's and VASP's mean charges of an element differed by 0.01 e in the median, and by about 0.3 e at most, in perchlorates, where our DFT code's match a calculation with all the electrons."}, "notes": ["Sites are numbered by element in the order of the structure's list, and are given only where an element's atoms differ by 0.05 e or more.", "A Bader charge is not an oxidation state: in a salt it's usually smaller, and in an alloy it also counts how the atoms share the space.", "Our own script averages the atoms' charges, and gives any maximum of the density on a bond between two like atoms of a non-metal or metalloid to those atoms.", "Electrons between the atoms, as in an electride, count as an atom's unless the density has a maximum there."], "values": {"mean_charges_e": {"Zn": 0.05, "Ga": -0.09}, "charges_of_unlike_sites_e": {"Zn1": 0.08, "Zn2": 0.03, "Zn3": 0.05}, "mean_basin_volumes_Å3": {"Zn": 14.6, "Ga": 16.8}}, "structure": {"cell": {"a": 3.944, "c": 15.873}, "sites": [["Zn", "2a", 0, 0, 0], ["Zn", "4e", 0, 0, 0.2504], ["Zn", "4f", 0, 0.5, 0.1283], ["Ga", "2b", 0, 0, 0.5], ["Ga", "4f", 0, 0.5, 0.6288]], "relaxed_in": "r²SCAN", "starting_structure": "a calculated one from the Alexandria database"}, "ground_state": {"method": "r²SCAN", "program": "our DFT code", "energy_above_hull_meV_per_atom": 83, "magnetic_order": "none"}, "run_times": {"this_property": ["Our DFT code, r²SCAN single point with Bader charges (8 atoms, 800 k-points): 30 s on 4 vCPUs (Intel Xeon)."]}}